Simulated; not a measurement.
{"formula": "Rb2BiInTe4", "space_group": "I-42m", "property": "band gap", "method": {"name": "HSE06, without phonons or spin–orbit coupling, but for the values that name the coupling", "program": "dft", "known_error": "In our tests on 56 compounds of Tl, Pb or Bi, HSE06 without spin–orbit coupling missed the measured gap by 0.5 eV on average, and was usually too wide."}, "notes": ["HSE06's band edges were sought on its k-mesh, at points where the ground state's bands lie at or near their edges, and where its own levels pointed to a narrower gap. So a place that symmetry doesn't fix is usually taken from those bands, and is only rough.", "The change that spin–orbit coupling makes to the gap is from HSE06 made self-consistent with it.", "The gap with the coupling is the one to compare with measurement.", "In our tests on 16 gaps under 4 eV, HSE06 with the coupling was 0.2 eV narrower than measured on average, and it can be 1 eV narrower in an ionic crystal.", "Coordinates of k are in the reciprocal axes of the conventional cell."], "values": {"band_gap_eV": 1.05, "gap_type": "indirect", "valence_top_at": "near k = (0, 0, 0.2)", "conduction_bottom_at": "zone-boundary point k = (0.5, 0, 0.5)", "least_direct_gap_eV": 1.76, "least_direct_gap_at": "zone-boundary point k = (0.5, 0, 0.5)", "band_gap_with_spin_orbit_eV": 0.59, "least_direct_gap_with_spin_orbit_eV": 1.44}, "structure": {"cell": {"a": 8.82, "c": 7.652}, "sites": [["Rb", "4c", 0, 0.5, 0], ["Bi", "2a", 0, 0, 0], ["In", "2b", 0, 0, 0.5], ["Te", "8i", 0.1787, 0.1787, 0.2698]], "relaxed_in": "r²SCAN+rVV10", "starting_structure": "a calculated one from the Alexandria database"}, "ground_state": {"method": "r²SCAN+rVV10", "program": "dft", "energy_above_hull_meV_per_atom": 51, "band_gap_eV": 0.84, "band_gap_with_spin_orbit_eV": 0.43, "magnetic_order": "none"}, "run_times": {"this_property": ["HSE06 single point with band energies, 2 runs (8 atoms, bands at 4 k-points): 25 s (3×3×3 k-mesh) and 29 s (45 k-points) on 16 vCPUs (Intel Xeon).", "HSE06+SOC single point with band energies (8 atoms, 3×3×3 k-mesh, bands at 4 k-points): 2.6 min on 16 vCPUs (Intel Xeon).", "Together these used 56 vCPU-minutes."]}}